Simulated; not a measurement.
{"formula": "Zn4B6O13", "space_group": "I-43m", "property": "surface energy and band edges", "of": {"face": "(2 1 1)", "terminations": ["half a plane of O, with O at 0.32 Å beneath it as cut", "half a plane of O, with 2 B at 0.59 Å beneath it as cut"]}, "method": {"name": "r²SCAN on a slab", "program": "dft"}, "notes": ["The cut leaves half of one plane on each side, and a face that ends in a whole plane can have very different values.", "The cut breaks 7.3 Zn–O (1.96 to 1.97 Å) and 5.9 B–O (1.47 Å) bonds per nm², for the two new faces together.", "The slab's two sides differ, so its energy and stress are their means, and any pair of numbers is in the order of the terminations.", "The slab is bare and stoichiometric. A learned potential (PET-OMat) chose its cut.", "The remaining notes are on the crystal's structure and ground state.", "The gap in r²SCAN is typically 20 to 30% too narrow, by our tests."], "caution": "Some of these results are doubtful; see the notes after them.", "structure": {"cell": {"a": 7.462}, "sites": [["Zn", "8c", 0.1527, 0.1527, 0.1527], ["B", "12d", 0.25, 0.5, 0], ["O", "2a", 0, 0, 0], ["O", "24g", 0.14, 0.14, 0.4151]], "relaxed_in": "r²SCAN", "starting_structure": "a measured one from the Crystallography Open Database", "slab": {"atoms": 138, "thickness_A": 18.3, "surface_cell": {"a": 6.46, "b": 10.55, "gamma": 90.0}}}, "values": {"mean_surface_energy_J_per_m2": null, "ionisation_energy_eV": null, "electron_affinity_eV": null}, "ground_state": {"method": "r²SCAN", "program": "dft", "energy_above_hull_meV_per_atom": 0, "magnetic_order": "none"}, "notes_on_the_results": {"notes": ["As cut, the slab has an electric field inside, from a polar cut or from charge that passes between its sides, and it wasn't relaxed. Another termination of this face needn't have one. Such a field tilts a slab's levels, and makes its energy depend on its thickness. So its figures are unreliable, and none is given as a value."], "on_the_method": {"known_error": "None applies, since it gives no value."}}, "run_times": {"this_property": ["The learned potential PET-OMat, first guess at the structure, which DFT may not use (23 atoms): 10 s on 4 vCPUs (Intel Xeon).", "The learned potential PET-OMat, screening and relaxations of candidate slabs, 6 runs: from 92 s (at most 128 atoms, 1 face) to 5.0 min (at most 128 atoms, 5 faces) on 16 vCPUs, summing to 17 min.", "r²SCAN single point, 25 runs: from 12 s (92 atoms, 2 k-points, cell with vacuum) to 12 min (184 atoms, 40 k-points, cell with vacuum) on 16 vCPUs (AMD EPYC), summing to 63 min.", "r²SCAN single point, 7 runs: from 11 s (23 atoms, 48 k-points) to 43 s (46 atoms, 40 k-points) on 4 vCPUs (AMD EPYC), summing to 2.3 min.", "r²SCAN relaxation in a fixed cell, 4 runs (cell with vacuum): from 21 s (46 atoms, 9 k-points, 7 steps) to 98 s (92 atoms, 6 k-points, 14 steps) on 16 vCPUs (AMD EPYC), summing to 3.9 min.", "r²SCAN single point with band energies, 2 runs (cell with vacuum): 45 s (69 atoms, 16 k-points, bands at 20 k-points) and 2.2 min (138 atoms, 8 k-points, bands at 17 k-points) on 16 vCPUs (AMD EPYC).", "r²SCAN single point with band energies, 2 runs (23 atoms, bands at 1 k-point): 6 s (3×3×3 k-mesh) and 7 s (32 k-points) on 4 vCPUs (AMD EPYC).", "HSE06 single point with band energies (23 atoms, 3×3×3 k-mesh, bands at 1 k-point): 11 s on 16 vCPUs (AMD EPYC).", "HSE06 single point, 2 runs (cell with vacuum): 27 s (46 atoms, 4 k-points) and 49 s (92 atoms, 2 k-points) on 16 vCPUs (AMD EPYC).", "Together these used 24 vCPU-hours.", "These runs were for 8 cuts of its faces together."]}}